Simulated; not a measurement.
{"property": "adsorption energy", "adsorbate": "Co(CO)3(NO)", "adsorbate_name": "tricarbonyl(nitrosyl)cobalt", "adsorbate_formula": "C3CoNO4", "surface": "bare Rh(111)", "series": ["Adsorption of compounds of Co on bare Rh(111), changing the ligands", "Adsorption of Co(CO)3(NO) on the close-packed faces of bare metals, changing the metal"], "definition": "The energy of the slab with one adsorbate, less those of the relaxed clean slab and the free adsorbate, so that a negative one means binding. It has no zero-point, thermal or spin–orbit term.", "method": "Plane-wave PAW DFT, with a dipole correction and Gaussian smearing of 0.2 eV, extrapolated to none. r²SCAN+rVV10 relaxed the slabs at a cutoff of 570 eV with a shifted 2×2 mesh, and their energies are single points with a Γ-centred 3×3 mesh. rev-vdW-DF2 and vdW-DF2 each relaxed the lowest structure and its references again, with no search of its own (so a looser form may be lower in it) and with the slab scaled to its own lattice, at 510 eV (570 for vdW-DF2). The free adsorbate is in a box, at Γ with 0.01 eV of smearing, relaxed from a conformer that the learned potential OrbMol chose. The DFT code's cutoffs are the middle of a smooth edge, and its single points have its search for lower electronic states. The slab's runs have no spin, though r²SCAN+rVV10 would lower the clean one's free energy at this smearing by 0.10 eV by making it magnetic, which is probably an artefact.", "slab": "The slab was cut from the bulk crystal, with 4 atomic layers. The lowest 2 are held at the bulk's places. Its cell has 64 Rh, and one adsorbate on one side, which is 1.01 per nm².", "search": "The learned potential PET-MAD with D3 and another learned potential proposed poses from 240 starts and 48 further moves. DFT took a few steps in 13 trials, and went on to relax 6. The search was for the whole molecule, and didn't look for its reactions, whose products may lie much lower. Starts were put in contact, so a barrier may lie between the gas and a structure here.", "known_errors": "Against 16 measured energies of NH₃ and small organic molecules on Cu, Ag, Au and Pt, r²SCAN+rVV10 failed our check. It missed them by 0.22 eV on average (31% of their mean), always binding too strongly, and changes between like cases by 0.22 eV (42%). The other methods' errors in the energies were 11% in rev-vdW-DF2, 34% in vdW-DF2 and 55% in RPBE (4 cases). None of those adsorbates had Co. Against the RPA on its own structures, on Cu, Ru, Mo and TiN, r²SCAN+rVV10 bound molecules more strongly by 0.42 eV on average (44%, in 38 cases), and atoms and radicals by 0.45 eV (12%, in 17). rev-vdW-DF2 did so by 21% and 13%. In 70 random cases, two searches that were at least as thorough as this one differed by over 0.05 eV in five (by up to 1.2 eV, or about 50%), and in a sixth only one of them found a minimum with the molecule whole. So a lower structure is missed in a few per cent or more. In 25 cases, 1.3 to 2 times the area moved the energy by 0.02 eV on average (1%), and 0.19 at most. On ten metallic faces two more held layers moved CO's and O's energies by 0.06 eV on average (2%), and by 0.13 at most.", "adsorption_energy_eV": {"r²SCAN+rVV10": -3.66, "rev-vdW-DF2": -3.2, "vdW-DF2": -1.9}, "agreement": "The 3 functionals agree on the sign. They span 1.76 eV, or 48% of r²SCAN+rVV10's value.", "lower_product_from_another_start": {"about": "So in r²SCAN+rVV10 the whole adsorbate is at best metastable. The barrier to this wasn't calculated and may be high, and other products may lie lower.", "binding": "It is split into C2CoNO3 (bonded to the surface's Rh) and CO (bonded to the surface's Rh). Within the adsorbate 1 Co–C bond opened.", "energy_from_the_same_zero_eV": {"r²SCAN+rVV10": -4.19, "rev-vdW-DF2": -3.78, "vdW-DF2": -2.29}}, "log10_of_the_desorption_rate_per_s": {"about": "Only an estimate, which takes the binding energy for the barrier. Its prefactor of 1e16 per second is assumed, and could be off by two or three powers of ten. Each 0.1 eV of error in the energy is about another, and r²SCAN+rVV10 mostly binds too strongly, so the true rate is probably higher, and may lie outside the range. A reaction may come first.", "150 °C": {"r²SCAN+rVV10": -28, "range_over_the_functionals": [-28, -7]}, "300 °C": {"r²SCAN+rVV10": -16, "range_over_the_functionals": [-16, -1]}}, "in_r²SCAN+rVV10": {"geometry": {"about": "A bond here is a distance within 0.4 Å of the sum of two covalent radii, or 0.3 Å with H.", "binding": "3 of its C are each bonded to 1 Rh of the surface.", "bonds_to_the_surface": {"adsorbate C (which had bonds to 1 Co and 1 O) to surface Rh": {"ang": [1.89, 1.89, 1.9], "bond_index_ICOBI": [0.8, 0.8, 0.79]}}, "height_of_its_lowest_C_over_the_outermost_Rh_ang": 2.0, "its_most_changed_bonds_free_and_adsorbed_ang": {"Co–C": [[1.782, 2.035], [1.782, 2.03], [1.782, 2.026]], "C–O": [[1.141, 1.168], [1.141, 1.167], [1.141, 1.167]], "Co–N": [[1.637, 1.618]]}, "largest_move_in_the_slab_but_for_H_ang": {"Rh": 0.19}, "shortest_distance_to_its_periodic_images_ang": 5.8}, "parts_of_the_energy_eV": {"straining_the_slab": 0.41, "straining_the_adsorbate": 2.76, "between_its_periodic_images_without_the_slab": 0.0, "joining_the_two_in_those_shapes": -6.83}, "rVV10's_term_within_the_whole_eV": -0.69, "bader_charges_e": {"net_on_the_adsorbate's_atoms": -0.33, "at_its_closest_bonds_before_and_after": {"adsorbate C (which had bonds to 1 Co and 1 O)": [1.01, 0.88], "surface Rh": [-0.06, 0.03]}}, "dipole_of_the_free_adsorbate_debye": 0.54, "work_function_clean_and_covered_eV": [5.23, 5.41], "d_band_centre_of_the_clean_site_from_the_fermi_level_eV": {"Rh": -1.91}, "other_relaxed_structures": [{"binding": "2 of its C are each bonded to 1 Rh of the surface; its N is bonded to 1 Rh of the surface; its Co is bonded to 2 Rh of the surface.", "closest_bonds": ["adsorbate C (which had bonds to 1 Co and 1 O) to surface Rh, 1.93 Å", "adsorbate C (which had bonds to 1 Co and 1 O) to surface Rh, 1.93 Å"], "energy_from_the_same_zero_eV": -3.56}, {"binding": "2 of its C are each bonded to 1 Rh of the surface; its Co is bonded to 1 Rh of the surface; its N is bonded to 2 Rh of the surface; 1 of its O is bonded to 1 Rh of the surface.", "closest_bonds": ["adsorbate C (which had bonds to 1 Co and 1 O) to surface Rh, 1.97 Å", "adsorbate C (which had bonds to 1 Co and 1 O) to surface Rh, 2.00 Å"], "energy_from_the_same_zero_eV": -3.54}], "structure": {"about": "In Å, from the slab's nearest atom, with z along the outward normal.", "cell_ang": [[10.714, 0.0, 0.0], [-5.357, 9.279, 0.0], [0.0, 0.0, 27.0]], "adsorbate": ["Co 1.38 -0.80 2.05", "C -0.37 0.21 1.84", "O -1.06 0.61 2.70", "C 3.12 0.23 1.84", "O 3.80 0.64 2.70", "C 1.36 -2.81 1.84", "O 1.33 -3.61 2.70", "N 1.37 -0.79 3.67", "O 1.36 -0.77 4.81"], "nearest_atoms_of_the_slab": ["Rh 0.00 0.00 0.00", "Rh 2.76 -0.01 0.00", "Rh 1.39 -2.39 0.00", "Rh 4.07 2.31 -0.20", "Rh 0.03 -4.69 -0.20", "Rh -2.66 -0.02 -0.20", "Rh -1.31 2.32 -0.20", "Rh 5.43 -0.03 -0.20", "Rh 2.74 -4.69 -0.20", "Rh -1.33 -2.36 -0.19", "Rh 1.38 2.33 -0.19", "Rh 4.10 -2.37 -0.19"]}}, "as_the_other_functionals_relaxed_it": {"rev-vdW-DF2": {"lattice_longer_by_percent": 0.6, "bond_from_its_C_to_Rh_ang": 1.91}, "vdW-DF2": {"lattice_longer_by_percent": 4.3, "bond_from_its_C_to_Rh_ang": 1.94}}, "orbital_levels_from_the_vacuum_eV": {"about": "An empty level within 1.2 eV of the vacuum is left out.", "r²SCAN+rVV10": {"free_adsorbate": {"highest_filled": -6.6, "lowest_empty": -3.25}}}, "runs_below": "They are those on the slab with its adsorbate, and any that ran out of memory. The references' had like inputs, and are left out with their warnings. The first steps were stopped after six on purpose, which the DFT code can call a failure.", "run_times": ["relaxations with a learned potential, and not DFT (73 atoms): 37 s on one shared H100.", "search for poses with the learned potential PET-MAD-S 1.6.0 and D3 (73 atoms): 1,313 s on 16 vCPUs (AMD EPYC).", "r²SCAN+rVV10 first steps from several poses in the DFT code, 4 runs (73 atoms): 496 to 1,385 s each on 8 vCPUs (AMD EPYC, Intel Xeon).", "r²SCAN+rVV10 relaxation, 5 runs (73 atoms): 167 to 619 s each on 8 vCPUs (AMD EPYC, Intel Xeon).", "run in the DFT code that needed more memory: 788 s on 8 vCPUs (Intel Xeon).", "r²SCAN+rVV10 single point (73 atoms): 1,114 s on 16 vCPUs (Intel Xeon).", "r²SCAN+rVV10 single point, 3 runs (73 atoms): 312 to 443 s each on 8 vCPUs (AMD EPYC).", "rev-vdW-DF2 relaxation, 2 runs (73 atoms): 319 to 366 s each on 8 vCPUs (AMD EPYC, Intel Xeon).", "rev-vdW-DF2 single point, 2 runs (73 atoms): 115 to 198 s each on 8 vCPUs (AMD EPYC, Intel Xeon).", "vdW-DF2 relaxation, 2 runs (73 atoms): 261 to 311 s each on 8 vCPUs (AMD EPYC).", "vdW-DF2 single point, 2 runs (73 atoms): 107 to 156 s each on 8 vCPUs (AMD EPYC, Intel Xeon)."]}